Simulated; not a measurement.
{"formula": "SrCu2Se2", "space_group": "Pnma", "property": "refractive index and optical absorption", "method": {"name": "r²SCAN by independent particles, moved to HSE06's gap, without excitons, local fields, phonons or spin–orbit coupling", "program": "dft", "known_error": "In our tests on 54 crystals with direct gaps over 1.2 eV, it missed the refractive index measured below the gap by 3% on average, while Abbe numbers were about a quarter too high, and absorption near the edge was often only half the measured."}, "notes": ["The onsets share the error of HSE06's gap. In our tests on 80 compounds of Cu or Ag, HSE06 missed the measured gap by 0.35 eV on average, and was usually too narrow.", "The remaining notes are on the crystal's structure and ground state.", "r²SCAN puts Cu's and Ag's filled d levels too high, so such a compound's gap is typically 0.6 to 1.1 eV too narrow, and can close."], "caution": "Some of these results are doubtful; see the notes after them.", "structure": {"cell": {"a": 9.628, "b": 4.058, "c": 10.447}, "sites": [["Sr", "4c", 0.2481, 0.25, 0.187], ["Cu", "4c", 0.4329, 0.25, 0.4565], ["Cu", "4c", 0.4468, 0.25, 0.909], ["Se", "4c", 0.0206, 0.25, 0.8187], ["Se", "4c", 0.1754, 0.25, 0.472]], "relaxed_in": "r²SCAN", "starting_structure": "a calculated one from the Open Quantum Materials Database"}, "values": {"refractive_index_at_long_wavelengths": 2.82, "electronic_permittivity": 7.95, "refractive_index_at_589_nm": 3.17, "refractive_index_at_589_nm_by_polarisation": {"along a": 3.23, "along b": 2.93, "along c": 3.34}, "birefringence_at_long_wavelengths": 0.129, "birefringence_at_589_nm": 0.411, "abbe_number": null, "onset_of_direct_absorption_at_1_per_μm_eV": 1.6, "onset_above_band_gap_eV": 0.09, "onset_of_direct_absorption_at_10_per_μm_eV": 2.47, "direct_absorption_at_589_nm_per_μm": 5.5, "efficiency_of_an_ideal_solar_cell_0.5_μm_thick_by_direct_absorption_percent": 28.1}, "ground_state": {"method": "r²SCAN", "program": "dft", "energy_above_hull_meV_per_atom": 35, "magnetic_order": "none"}, "notes_on_the_results": {"notes": ["Every transition is moved up by 0.67 eV, which makes the least direct gap 1.51 eV, as in HSE06. That is also its band gap.", "The transition across r²SCAN's least direct gap, at Γ, is allowed: its Kane energy 2|p|²/m is 1.38 eV, as a mean over polarisations (0.00 along a, 4.1 along b and 0.00 along c).", "Some polarisation reaches 1 per μm at 1.53 eV, and at 1.87 eV all of them do, a spread of 0.35 eV. By axis, it is first reached at 1.87 eV along a, 1.53 eV along b and 1.80 eV along c.", "Up to 9 eV, the mean ε₂, smoothed by 0.1 eV, has peaks of 10 at 3.9 eV and 8.5 at 7.1 eV.", "Light of 589 nm lies above the direct gap, so the index there is the real part of a complex one, which we haven't tested and which can change fast with the wavelength. The mean index rises by 0.0576 from 656 to 486 nm, for an Abbe number of 37.7, which doesn't count, since the crystal absorbs at or near those wavelengths.", "Sunlight (AM1.5G) offers 28.5 mA/cm² above the band gap of 1.51 eV, of which a film 500 nm thick on a mirror, with no reflection at its front, absorbs 25.2. With only the radiative loss of a perfect absorber with that gap, a film's efficiency would be 28.1%.", "The remaining notes are on the crystal's structure and ground state.", "Learned potentials relaxed some other structures of this formula and put them higher, and DFT didn't calculate them, so one may still be lower."]}, "run_times": {"this_property": ["HSE06 single point with band energies (20 atoms, 63 k-points, bands at 3 k-points): 86 s on 32 vCPUs (AMD EPYC).", "r²SCAN single point with independent-particle optics (20 atoms, 84 k-points, 42-point k-mesh for the optics, 258 bands, k·p interpolation between the k-points): 3.2 min on 4 vCPUs (AMD EPYC).", "r²SCAN single point with independent-particle optics (20 atoms, 84 k-points, 1 k-point for the optics, 49 empty bands): 82 s on 4 vCPUs (AMD EPYC).", "Together these used 64 vCPU-minutes."]}}